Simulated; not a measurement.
{"formula": "ZnNiCrO(PO4)2", "space_group": "Pnma", "property": "magnetic ground state among collinear orders", "method": {"name": "r²SCAN+U (U = 2.4 eV on Ni and 1 eV on Cr)", "program": "dft", "known_error": "On oxides and halides with a U in our tests, it told rightly whether a magnet has a net moment or is an antiferromagnet in 158 of 184, missed measured ordered moments by 0.3 μB on average, and gave an order to 10 of 11 that really have none. Its competing phases and elements may have used any of our builds. Put on one zero, their energies agreed within 0.13 meV per atom in nine of ten, but about one magnetic run in fifty ended in another state."}, "notes": ["The moments are spins alone, and a site's is that within a sphere whose radius is about 0.4 of its atom's shortest bond.", "A label such as O2 counts that element's sites, in the structure's order.", "In our tests on oxides, the gap in r²SCAN with a U missed measured ones by 0.5 eV on average, and was about as often too wide as too narrow."], "caution": "Some of these results are doubtful; see the notes after them.", "values": {"magnetic_order": "ferrimagnetic", "kind_of_order_is_decided_in_this_method": true, "net_moment_μB_per_formula_unit": 0.0, "site_moments_μB": {"Ni": 1.71, "Cr": -1.64, "O2": 0.2, "O5": 0.05}, "list_of_orders": [{"order": "the ground state's order (spins opposed in none of the Ni–Ni pairs at 3.09 Å, all of the Cr–Ni pairs at 3.45 Å, none of the Cr–Cr pairs at 4.94 Å and all of the Cr–Ni pairs at 5.65 Å)", "energy_meV_per_magnetic_atom": -51}, {"order": "spins opposed in none of the Ni–Ni pairs at 3.09 Å, all of the Cr–Ni pairs at 3.45 Å, all of the Cr–Cr pairs at 4.94 Å and half of the Cr–Ni pairs at 5.65 Å", "energy_meV_per_magnetic_atom": -50}, {"order": "spins opposed in none of the Ni–Ni pairs at 3.09 Å, all of the Cr–Ni pairs at 3.45 Å, none of the Cr–Cr pairs at 4.94 Å and none of the Cr–Ni pairs at 5.65 Å", "energy_meV_per_magnetic_atom": -50}, {"order": "spins opposed in all of the Ni–Ni pairs at 3.09 Å, half of the Cr–Ni pairs at 3.45 Å, all of the Cr–Cr pairs at 4.94 Å and half of the Cr–Ni pairs at 5.65 Å", "energy_meV_per_magnetic_atom": -31}, {"order": "parallel spins", "energy_meV_per_magnetic_atom": 0}]}, "structure": {"cell": {"a": 13.885, "b": 6.168, "c": 7.355}, "sites": [["Zn", "4c", 0.222, 0.25, 0.0677], ["Ni", "4a", 0, 0, 0], ["Cr", "4c", 0.1158, 0.25, 0.6456], ["P", "4c", 0.3031, 0.25, 0.6175], ["P", "4c", 0.4322, 0.25, 0.1485], ["O", "4c", 0.0135, 0.25, 0.4882], ["O", "4c", 0.0531, 0.25, 0.8478], ["O", "4c", 0.2258, 0.25, 0.4681], ["O", "4c", 0.2388, 0.25, 0.7936], ["O", "4c", 0.4757, 0.25, 0.3377], ["O", "8d", 0.1378, 0.5602, 0.6233], ["O", "8d", 0.1391, 0.536, 0.1111]], "relaxed_in": "r²SCAN+U (U = 2.4 eV on Ni and 1 eV on Cr)", "starting_structure": "a calculated one from the Materials Project"}, "ground_state": {"method": "r²SCAN+U", "program": "dft", "energy_above_hull_meV_per_atom": 53}, "notes_on_the_results": {"notes": ["By their coarse meshes of k-points, the list's energies can be several meV off.", "Spins are parallel out to 3.08 Å, and opposed in all of the Cr–Ni pairs at 3.43 Å and in none of the Cr–Cr pairs at 4.94 Å.", "This is the lowest state found from 37 collinear starts. The list's distances and energies, per Ni or Cr atom, are from rougher runs with fewer k-points, on the structure relaxed from parallel spins. With the two compared states relaxed and with the full k-points, this state lies 57 meV per Ni or Cr atom below parallel spins. The list leaves out further states, from −41 up.", "The electrons with a U may settle in several states, and this is the lowest that a search found in this cell."]}}